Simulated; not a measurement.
{"material": "amorphous Be₀.₅Hf₀.₅O₀.₉₁N₀.₃₉ on monolayer MoS₂", "family": "amorphous insulators on monolayer channels", "design": {"channel": "MoS2", "host": "Hf", "guest": "Be", "share": 0.5, "nitrogen": 0.3}, "what": "one periodic stack of amorphous Be₀.₅Hf₀.₅O₀.₉₁N₀.₃₉ and monolayer MoS₂, with two interfaces", "formula": "Be29Hf29Mo12H8N24O55S24", "method": "A stack is periodic, with one perfect trigonal prismatic sheet of 12 formula units between the two faces of a film of the insulator. The film was melted and quenched alone by the learned potential PET-MAD, with every mass set to 25 u, and four hydrogens on each face, which extra anions balance (two H₂O in an oxide). Restraints kept it within 21 Å, the anions apart, and each hydrogen on an anion near its face. That potential, with D3's dispersion, laid the sheet on the film and set the stack's height. Then r²SCAN+rVV10 relaxed its atoms for up to about eight steps at Γ, and r²SCAN at one other k-point lined up the sheet and the film's middle by the potentials at their atoms. The insulator's edges are medians over 6 cells of the glass alone, which PET-MAD quenched and r²SCAN relaxed. They are from PBE0 with 1/ε∞ of exact exchange, in one snapshot of PET-MAD's zero-point and 300 K vibrations. The sheet is cut from the 2H crystal, as r²SCAN+rVV10 relaxes that. Its edges are the free sheet's in HSE06, each moved as spin–orbit coupling moves r²SCAN's. The code is our DFT code, but for the crystal, the spin–orbit shifts and the glass's ε∞, which are VASP's.", "check_against_measurements": {"summary": "This method failed its check, against 20 barriers for holes by photoemission on MoS₂ and WS₂ of one or more layers. A change of insulator was 1.31 eV off (root mean square), where 0.5 was allowed and predicting no change gives 1.28. The values were 1.0 eV off, and the worst, one each of TiO₂ and ZnO, 2.5 eV. Three changes of channel on silica were 0.95 eV off, against 0.57. Six conduction edges by internal photoemission were from 0.4 eV too low to 1.4 eV too high. These figures are from before hydrogen was tethered to the anions in the melt. The channel's gap, which the barrier for electrons subtracts, is unchecked, as are the density, the permittivity and the bonds.", "properties": {}}, "caveats": ["The barriers rest on the dipoles of the film's faces, which the potential and the assumed amount of hydrogen set, and the standard errors leave that out. The potential feels no long-range field, and nothing keeps a film unpolarised. So a stack's barriers are for the film's middle, between faces whose own can differ by 2 eV. An insulator that is grown on a sheet may meet it quite differently, and its screening of the sheet's gap isn't included.", "A stack has a gap if r²SCAN gives it over 0.3 eV at its one k-point. The others are averaged in, and the mean is unsound if they are the majority.", "By our own rule, a cell is partly crystallised if its cations' strongest Bragg peak is over half a perfect crystal's. Glassy ones have 0.15 to 0.4 of it, and some lie between.", "The hybrid's gaps of these glasses can miss those of real films by about 2 eV either way. Silica's is 9.9 eV against a measured 8.9 (Afanas'ev and Stesmans, 2000).", "The quick quench leaves defects in some films, such as molecules of water, or silicon with under four anions."], "against_photoemission": "This very pair wasn't compared. In the check's Hf₀.₆₄Al₀.₃₆O₁.₈₂ on multilayer MoS₂, the barrier for holes is 0.34 eV below one group's measured value. In the check's HfO₂ on multilayer MoS₂, the barrier for holes is 0.19 eV above the median of 2 series of measurements (whose values span 0.2 eV). Nitrogen moves the valence edge, and this design may miss by another amount.", "this_stack": {"electron_barrier_ev": 2.603, "hole_barrier_ev": 0.088, "r2scan_gap_at_one_k_point_ev": 1.46}, "mean_of_all_stacks": {"electron_barrier_ev": 2.311, "hole_barrier_ev": 0.383, "percent_with_a_gap": 100.0}, "partly_crystallised": false, "strongest_bragg_peak_of_the_cations": 0.226, "closest_pair_across_without_hydrogen": {"atoms": "S–O", "angstrom": 3.14}, "hydrogens_on_no_anion": 0, "oxygens_with_two_or_more_hydrogens": 0, "quench_ps": 14.7, "structure_from_learned_potential": {"lattice_angstrom": [[11.0, 0.0, 0.0], [-5.5, 9.526, 0.0], [0.0, 0.0, 27.68]], "sites_fractional": [["Mo", 0.1673, 0.6665, 0.0556], ["S", 0.834, 0.3333, 0.9997], ["S", 0.8333, 0.3341, 0.1121], ["Mo", 0.3351, 0.0005, 0.0554], ["S", 0.0001, 0.6664, 0.9994], ["S", 0.9997, 0.6658, 0.1116], ["Mo", 0.1681, 0.1684, 0.056], ["S", 0.8332, 0.8338, 0.9998], ["S", 0.8336, 0.8329, 0.1122], ["Mo", 0.3342, 0.5006, 0.0557], ["S", 0.9997, 0.1673, 0.0014], ["S", 0.0006, 0.1677, 0.1122], ["Mo", 0.5012, 0.8337, 0.0558], ["S", 0.1671, 0.4997, 0.9997], ["S", 0.1679, 0.5011, 0.112], ["Mo", 0.5008, 0.334, 0.0556], ["S", 0.1671, 0.0007, 0.9997], ["S", 0.1678, 0.0008, 0.1111], ["Mo", 0.667, 0.6666, 0.0558], ["S", 0.334, 0.3341, 0.9996], ["S", 0.3349, 0.335, 0.1119], ["Mo", 0.8327, 0.9994, 0.0564], ["S", 0.5009, 0.6671, 0.9996], ["S", 0.5007, 0.6672, 0.1119], ["Mo", 0.6677, 0.167, 0.0559], ["S", 0.3347, 0.8335, 0.9994], ["S", 0.3343, 0.8337, 0.1116], ["Mo", 0.8331, 0.4994, 0.0555], ["S", 0.5017, 0.1677, 0.9995], ["S", 0.5008, 0.1676, 0.1116], ["Mo", 0.9995, 0.8327, 0.0556], ["S", 0.6671, 0.5005, 0.9995], ["S", 0.667, 0.5002, 0.1118], ["Mo", 0.0002, 0.3346, 0.0563], ["S", 0.6679, 0.0004, 0.9999], ["S", 0.6666, 0.0004, 0.1122], ["N", 0.3343, 0.9027, 0.585], ["Be", 0.7134, 0.7197, 0.8109], ["Be", 0.8146, 0.6495, 0.3085], ["N", 0.8803, 0.4836, 0.7011], ["O", 0.4669, 0.8912, 0.4723], ["Be", 0.9767, 0.3118, 0.4708], ["Be", 0.8463, 0.0071, 0.4789], ["O", 0.6919, 0.4316, 0.7696], ["Be", 0.659, 0.4647, 0.3799], ["O", 0.1835, 0.7424, 0.7585], ["O", 0.8087, 0.68, 0.7118], ["O", 0.0128, 0.565, 0.5864], ["O", 0.8392, 0.3162, 0.3754], ["N", 0.9536, 0.7862, 0.2923], ["O", 0.8044, 0.2736, 0.4818], ["O", 0.5977, 0.9887, 0.3754], ["Hf", 0.7448, 0.1568, 0.4164], ["O", 0.0566, 0.8404, 0.5715], ["Hf", 0.4349, 0.7118, 0.6826], ["Hf", 0.422, 0.8143, 0.5379], ["Hf", 0.7048, 0.6782, 0.6514], ["Hf", 0.0138, 0.713, 0.7156], ["N", 0.2411, 0.4512, 0.8228], ["Be", 0.6191, 0.1569, 0.6961], ["N", 0.7007, 0.31, 0.5624], ["O", 0.1447, 0.853, 0.2135], ["Be", 0.4143, 0.5055, 0.8102], ["O", 0.5644, 0.1555, 0.4412], ["N", 0.1866, 0.8305, 0.4934], ["Hf", 0.9735, 0.2444, 0.6826], ["O", 0.6624, 0.6199, 0.2908], ["O", 0.2297, 0.3666, 0.4848], ["O", 0.5457, 0.6547, 0.8096], ["N", 0.4316, 0.1565, 0.522], ["N", 0.9239, 0.1515, 0.442], ["O", 0.2622, 0.9028, 0.3019], ["Hf", 0.0796, 0.1061, 0.422], ["Be", 0.2014, 0.8761, 0.5508], ["Be", 0.2554, 0.2484, 0.6151], ["Be", 0.6972, 0.9043, 0.5741], ["N", 0.8158, 0.1226, 0.8179], ["O", 0.0768, 0.6955, 0.3807], ["N", 0.0654, 0.4758, 0.4445], ["Hf", 0.2537, 0.4925, 0.4267], ["O", 0.0402, 0.9093, 0.836], ["Hf", 0.3563, 0.2587, 0.3748], ["Hf", 0.0661, 0.5723, 0.5107], ["Be", 0.2065, 0.4336, 0.534], ["Hf", 0.8249, 0.3428, 0.7615], ["O", 0.632, 0.205, 0.8156], ["N", 0.9549, 0.5053, 0.8074], ["O", 0.7017, 0.4304, 0.4276], ["Hf", 0.7944, 0.4219, 0.6293], ["Hf", 0.9086, 0.5059, 0.4042], ["Hf", 0.7374, 0.9827, 0.747], ["N", 0.5365, 0.9195, 0.785], ["O", 0.1581, 0.1404, 0.5749], ["Be", 0.2389, 0.4376, 0.6255], ["O", 0.1114, 0.1501, 0.7835], ["Hf", 0.3418, 0.2923, 0.5199], ["O", 0.0389, 0.3748, 0.74], ["O", 0.1678, 0.2975, 0.654], ["Hf", 0.3613, 0.022, 0.4602], ["O", 0.458, 0.6191, 0.4524], ["Be", 0.236, 0.7569, 0.3902], ["O", 0.3663, 0.6506, 0.749], ["Hf", 0.1417, 0.5419, 0.7817], ["Be", 0.8091, 0.9385, 0.6666], ["N", 0.6511, 0.8297, 0.6937], ["O", 0.6198, 0.0164, 0.5722], ["O", 0.2141, 0.3295, 0.386], ["Be", 0.4911, 0.748, 0.7861], ["O", 0.8306, 0.0275, 0.5362], ["O", 0.7968, 0.5528, 0.3511], ["Hf", 0.5371, 0.8057, 0.4161], ["O", 0.5203, 0.4647, 0.3674], ["O", 0.8916, 0.2831, 0.6221], ["Be", 0.1227, 0.612, 0.63], ["O", 0.7943, 0.8821, 0.7989], ["Be", 0.7862, 0.8297, 0.4052], ["Hf", 0.3771, 0.9354, 0.7507], ["O", 0.5466, 0.0219, 0.2707], ["Be", 0.5094, 0.2778, 0.6661], ["O", 0.6271, 0.4431, 0.6714], ["Be", 0.8271, 0.5463, 0.8108], ["Hf", 0.0855, 0.8723, 0.3476], ["O", 0.3168, 0.0376, 0.8004], ["Hf", 0.9886, 0.8065, 0.473], ["N", 0.5516, 0.7324, 0.5569], ["O", 0.8302, 0.7606, 0.5189], ["O", 0.3901, 0.8712, 0.6803], ["O", 0.1677, 0.0873, 0.3536], ["O", 0.0257, 0.3606, 0.5303], ["O", 0.2611, 0.6131, 0.5268], ["O", 0.0902, 0.9246, 0.7408], ["N", 0.5427, 0.4493, 0.5086], ["O", 0.391, 0.2197, 0.6257], ["N", 0.809, 0.881, 0.6145], ["O", 0.0342, 0.1507, 0.892], ["O", 0.4936, 0.5926, 0.6416], ["O", 0.2393, 0.5766, 0.6426], ["O", 0.9197, 0.5969, 0.4737], ["N", 0.93, 0.0489, 0.7039], ["O", 0.3916, 0.3579, 0.7924], ["Be", 0.4514, 0.5732, 0.5862], ["O", 0.8283, 0.6204, 0.6144], ["Hf", 0.6301, 0.3225, 0.4926], ["O", 0.4789, 0.1995, 0.3414], ["O", 0.0287, 0.0086, 0.4904], ["Be", 0.278, 0.8523, 0.6401], ["Hf", 0.624, 0.6649, 0.5004], ["Be", 0.0475, 0.0382, 0.735], ["Be", 0.5981, 0.6114, 0.3425], ["Hf", 0.9758, 0.9681, 0.5642], ["N", 0.7193, 0.8644, 0.4534], ["O", 0.3098, 0.9232, 0.3909], ["N", 0.2953, 0.1697, 0.4418], ["Be", 0.9949, 0.7052, 0.6052], ["Hf", 0.9578, 0.0476, 0.8337], ["Be", 0.2309, 0.3035, 0.7975], ["Be", 0.6455, 0.0729, 0.816], ["Be", 0.1527, 0.9626, 0.7946], ["Be", 0.0274, 0.8147, 0.2448], ["N", 0.1136, 0.7464, 0.6532], ["Hf", 0.4914, 0.1223, 0.5873], ["N", 0.481, 0.1473, 0.723], ["N", 0.7597, 0.165, 0.7156], ["Hf", 0.816, 0.2108, 0.5545], ["Be", 0.7372, 0.5063, 0.7161], ["O", 0.6188, 0.2213, 0.6473], ["N", 0.311, 0.421, 0.5761], ["N", 0.9576, 0.8775, 0.4054], ["O", 0.6547, 0.749, 0.3702], ["Hf", 0.4903, 0.2416, 0.7849], ["O", 0.8086, 0.6639, 0.8258], ["O", 0.3238, 0.6837, 0.3895], ["Hf", 0.4609, 0.0189, 0.3316], ["H", 0.2526, 0.8939, 0.2666], ["H", 0.1668, 0.8986, 0.1826], ["H", 0.6761, 0.6971, 0.2709], ["H", 0.5782, 0.0305, 0.2382], ["H", 0.0351, 0.1672, 0.9263], ["H", 0.8625, 0.2183, 0.8348], ["H", 0.9586, 0.8091, 0.833], ["H", 0.2092, 0.4299, 0.8579]]}, "structure_after_r2scan": {"lattice_angstrom": [[11.0, 0.0, 0.0], [-5.5, 9.526, 0.0], [0.0, 0.0, 27.68]], "sites_fractional": [["Mo", 0.1241, 0.7066, 0.0499], ["S", 0.791, 0.3731, 0.9935], ["S", 0.7902, 0.3735, 0.1065], ["Mo", 0.2911, 0.0395, 0.0499], ["S", 0.9574, 0.7066, 0.9933], ["S", 0.9569, 0.7058, 0.1062], ["Mo", 0.1244, 0.2065, 0.0501], ["S", 0.791, 0.8732, 0.9934], ["S", 0.7904, 0.8722, 0.1064], ["Mo", 0.2906, 0.5395, 0.0499], ["S", 0.9567, 0.2074, 0.9948], ["S", 0.9574, 0.2065, 0.1066], ["Mo", 0.4573, 0.8728, 0.0498], ["S", 0.1237, 0.5396, 0.9936], ["S", 0.1246, 0.5406, 0.1065], ["Mo", 0.4573, 0.3729, 0.0497], ["S", 0.1244, 0.0396, 0.9937], ["S", 0.1242, 0.0397, 0.1061], ["Mo", 0.624, 0.7061, 0.0497], ["S", 0.2904, 0.3727, 0.9934], ["S", 0.2911, 0.3732, 0.1063], ["Mo", 0.7903, 0.0391, 0.0502], ["S", 0.4571, 0.706, 0.9933], ["S", 0.4575, 0.7062, 0.1062], ["Mo", 0.6243, 0.2064, 0.05], ["S", 0.2908, 0.8729, 0.9933], ["S", 0.2911, 0.8729, 0.1062], ["Mo", 0.7906, 0.5397, 0.0497], ["S", 0.4578, 0.2061, 0.9934], ["S", 0.4575, 0.2064, 0.1063], ["Mo", 0.9573, 0.8727, 0.0499], ["S", 0.6239, 0.5395, 0.9932], ["S", 0.6239, 0.5395, 0.1061], ["Mo", 0.9573, 0.3741, 0.0504], ["S", 0.6243, 0.0396, 0.9936], ["S", 0.6236, 0.0393, 0.1064], ["N", 0.3439, 0.8905, 0.5861], ["Be", 0.7248, 0.71, 0.8125], ["Be", 0.8274, 0.6381, 0.3098], ["N", 0.892, 0.4742, 0.7023], ["O", 0.4801, 0.8813, 0.4733], ["Be", 0.9893, 0.3014, 0.4726], ["Be", 0.8625, 0.9977, 0.4812], ["O", 0.704, 0.423, 0.7712], ["Be", 0.6714, 0.4532, 0.3808], ["O", 0.1923, 0.7323, 0.7594], ["O", 0.8174, 0.6692, 0.7133], ["O", 0.0213, 0.5536, 0.5877], ["O", 0.8477, 0.3012, 0.3782], ["N", 0.9668, 0.7766, 0.2944], ["O", 0.8169, 0.2617, 0.4833], ["O", 0.6085, 0.977, 0.3762], ["Hf", 0.7572, 0.1412, 0.4189], ["O", 0.0644, 0.8248, 0.5695], ["Hf", 0.4441, 0.7013, 0.6838], ["Hf", 0.4352, 0.8052, 0.5391], ["Hf", 0.7125, 0.6653, 0.6529], ["Hf", 0.0226, 0.7013, 0.7161], ["N", 0.2533, 0.4419, 0.8238], ["Be", 0.6304, 0.1461, 0.6976], ["N", 0.7127, 0.2978, 0.5639], ["O", 0.1241, 0.8754, 0.2036], ["Be", 0.4263, 0.4975, 0.8102], ["O", 0.5773, 0.1452, 0.4423], ["N", 0.2009, 0.8182, 0.4939], ["Hf", 0.9842, 0.236, 0.6845], ["O", 0.6768, 0.6137, 0.2922], ["O", 0.2437, 0.3574, 0.4867], ["O", 0.5577, 0.6464, 0.8107], ["N", 0.4434, 0.1443, 0.5234], ["N", 0.9405, 0.1436, 0.4444], ["O", 0.2724, 0.8909, 0.3016], ["Hf", 0.0929, 0.0956, 0.4242], ["Be", 0.2128, 0.8634, 0.5512], ["Be", 0.267, 0.2393, 0.6171], ["Be", 0.708, 0.8933, 0.5759], ["N", 0.8252, 0.1092, 0.8203], ["O", 0.0877, 0.6815, 0.3818], ["N", 0.0778, 0.4646, 0.4462], ["Hf", 0.2666, 0.4808, 0.4283], ["O", 0.052, 0.8992, 0.838], ["Hf", 0.3687, 0.2473, 0.3764], ["Hf", 0.0802, 0.5622, 0.512], ["Be", 0.2178, 0.4225, 0.5357], ["Hf", 0.8351, 0.3328, 0.7637], ["O", 0.6435, 0.1949, 0.8163], ["N", 0.9655, 0.4961, 0.8096], ["O", 0.7127, 0.4211, 0.4294], ["Hf", 0.8038, 0.4111, 0.6299], ["Hf", 0.9193, 0.4926, 0.4062], ["Hf", 0.7491, 0.9717, 0.7482], ["N", 0.5456, 0.9101, 0.786], ["O", 0.1702, 0.1275, 0.5773], ["Be", 0.2484, 0.427, 0.6278], ["O", 0.1225, 0.1417, 0.7849], ["Hf", 0.3518, 0.2794, 0.5225], ["O", 0.0497, 0.3647, 0.7423], ["O", 0.1795, 0.2871, 0.6567], ["Hf", 0.3756, 0.0113, 0.4616], ["O", 0.4719, 0.608, 0.4534], ["Be", 0.2465, 0.7438, 0.3916], ["O", 0.3766, 0.6415, 0.7504], ["Hf", 0.1512, 0.5319, 0.7835], ["Be", 0.8198, 0.9267, 0.668], ["N", 0.6598, 0.8189, 0.6949], ["O", 0.629, 0.0026, 0.5736], ["O", 0.2272, 0.3181, 0.3877], ["Be", 0.5016, 0.7387, 0.7871], ["O", 0.8427, 0.0163, 0.5386], ["O", 0.8089, 0.5404, 0.352], ["Hf", 0.5496, 0.7945, 0.4172], ["O", 0.5336, 0.454, 0.3681], ["O", 0.9037, 0.2726, 0.6236], ["Be", 0.1314, 0.6015, 0.631], ["O", 0.8069, 0.8723, 0.8004], ["Be", 0.7996, 0.8221, 0.4071], ["Hf", 0.3861, 0.9249, 0.7517], ["O", 0.5548, 0.0054, 0.2722], ["Be", 0.5203, 0.2649, 0.6679], ["O", 0.6374, 0.4315, 0.673], ["Be", 0.8355, 0.5355, 0.8125], ["Hf", 0.0981, 0.8601, 0.3501], ["O", 0.3279, 0.0287, 0.8018], ["Hf", 0.0002, 0.7942, 0.4757], ["N", 0.5623, 0.7205, 0.559], ["O", 0.8378, 0.7492, 0.5195], ["O", 0.3978, 0.8599, 0.6816], ["O", 0.1807, 0.0753, 0.3556], ["O", 0.0385, 0.3498, 0.532], ["O", 0.2748, 0.6025, 0.5284], ["O", 0.1012, 0.9158, 0.7425], ["N", 0.5533, 0.4373, 0.5117], ["O", 0.4024, 0.2088, 0.6272], ["N", 0.82, 0.869, 0.616], ["O", 0.0422, 0.1393, 0.8945], ["O", 0.5008, 0.5797, 0.6437], ["O", 0.2475, 0.5657, 0.6442], ["O", 0.9313, 0.5846, 0.4758], ["N", 0.9398, 0.0391, 0.7055], ["O", 0.4036, 0.3496, 0.7931], ["Be", 0.4602, 0.5607, 0.5879], ["O", 0.837, 0.61, 0.6153], ["Hf", 0.6419, 0.3116, 0.4944], ["O", 0.49, 0.1874, 0.3419], ["O", 0.039, 0.9975, 0.4921], ["Be", 0.2866, 0.8421, 0.641], ["Hf", 0.633, 0.6513, 0.5021], ["Be", 0.0598, 0.0298, 0.7358], ["Be", 0.6116, 0.6011, 0.3441], ["Hf", 0.9873, 0.9572, 0.5662], ["N", 0.7324, 0.8602, 0.4543], ["O", 0.3183, 0.9106, 0.391], ["N", 0.3089, 0.1598, 0.4438], ["Be", 0.003, 0.6931, 0.6051], ["Hf", 0.9695, 0.0377, 0.8348], ["Be", 0.2426, 0.2951, 0.7979], ["Be", 0.6555, 0.0615, 0.817], ["Be", 0.1634, 0.9523, 0.796], ["Be", 0.0348, 0.8246, 0.246], ["N", 0.1212, 0.7371, 0.6535], ["Hf", 0.5023, 0.1098, 0.5891], ["N", 0.4915, 0.1377, 0.7239], ["N", 0.7713, 0.1561, 0.7181], ["Hf", 0.8298, 0.2005, 0.5557], ["Be", 0.7486, 0.4962, 0.7171], ["O", 0.6305, 0.2099, 0.6489], ["N", 0.3193, 0.4079, 0.5785], ["N", 0.9706, 0.8653, 0.4077], ["O", 0.6685, 0.7381, 0.372], ["Hf", 0.5011, 0.2311, 0.786], ["O", 0.8181, 0.6531, 0.8289], ["O", 0.3351, 0.6723, 0.3911], ["Hf", 0.4717, 0.0071, 0.3336], ["H", 0.2658, 0.8745, 0.2673], ["H", 0.1771, 0.9738, 0.1962], ["H", 0.6946, 0.6975, 0.2754], ["H", 0.5792, 0.0169, 0.2388], ["H", 0.0222, 0.1766, 0.9229], ["H", 0.8719, 0.2078, 0.8351], ["H", 0.9704, 0.7989, 0.8353], ["H", 0.2252, 0.421, 0.8593]]}, "definitions": "The barrier for holes is the channel's valence edge less the insulator's, and that for electrons is the insulator's conduction edge less the channel's. By our own rule, the glass's valence edge passes over one filled level for every 20 anions, which in oxides usually puts it 0.2 to 0.7 eV under the highest, and with nitrogen can put it further. Its conduction edge passes over up to as many empty levels that are spread over fewer than ten atoms.", "run_times": ["r²SCAN and HSE06 on the channel in our DFT code, 2 runs (3 to 12 atoms): 8 to 30 s each on 16 vCPUs (AMD EPYC, Intel Xeon).", "melt, quench and vibrations of the glass with PET-MAD, 6 runs (120 atoms): 2,384 to 2,789 s each on 4 vCPUs (AMD EPYC).", "r²SCAN relaxation of the glass in our DFT code, 6 runs (120 atoms): 161 to 2,088 s each on 16 vCPUs (AMD EPYC, Intel Xeon).", "levels of the glass in our DFT code, once with HSE06 and twice with dielectric-dependent PBE0, 6 runs (120 atoms): 482 to 999 s each on 16 vCPUs (AMD EPYC, Intel Xeon).", "melt and quench of the film with PET-MAD, 16 runs (145 atoms): 2,393 to 2,933 s each on 4 vCPUs (AMD EPYC).", "relaxation of the sheet on the film with PET-MAD and D3, 16 runs (181 atoms): 491 to 1,113 s each on 4 vCPUs (AMD EPYC).", "r²SCAN+rVV10 relaxation of the stack in our DFT code, 16 runs (181 atoms): 78 to 226 s each on 16 vCPUs (AMD EPYC, Intel Xeon)."]}